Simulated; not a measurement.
{"title": "Later ligand exchange, on hydroxylated rutile SnO₂(110), with 4.7 terminal OH and 4.7 bridging OH per nm²: first InMe₃ binds at O–H and loses Me as CH₄; and in this step the grafted group loses Me as CH₄ to another O–H", "sort": "later ligand exchange", "process": "Steps of this sort occur in a precursor's half-cycle of atomic layer deposition. These molecules and this surface are one of many combinations that were calculated for comparison, and need not be a working process.", "equation": "O–H* + O–InMe₂* → (O)₂InMe* + CH₄", "notation": "A star marks what is bound to the surface. The atoms before a grafted atom count the surface's hydrogens that its ligands have taken, and it may be bonded to more. Me is methyl.", "surface": "hydroxylated rutile SnO₂(110), with 4.7 terminal OH and 4.7 bridging OH per nm², carrying the product of O–H* + InMe₃ → O–InMe₂* + CH₄. Its In atom is bonded to one O and one OH of the face's own", "molecules": ["InMe₃, trimethylindium (TMIn)", "CH₄, methane"], "series": [{"series": "on several surfaces: first InMe₃ binds at X–H and loses Me as CH₄; and in this step the grafted group loses Me as CH₄ to another X–H", "what_changes": "the surface", "here": "hydroxylated rutile SnO₂(110), with 4.7 terminal OH and 4.7 bridging OH per nm²"}, {"series": "on hydroxylated rutile SnO₂(110), with 4.7 terminal OH and 4.7 bridging OH per nm²: first MMe₃ binds at O–H and loses Me as CH₄; and in this step the grafted group loses Me as CH₄ to another O–H", "what_changes": "the central atom M", "here": "In"}, {"series": "on hydroxylated rutile SnO₂(110), with 4.7 terminal OH and 4.7 bridging OH per nm²: InMe₃ loses one Me after another, the first as it arrives from the gas", "what_changes": "the number of ligands already lost", "here": 1}], "method": {"slab": "The slab was cut from the bulk crystal, with 4 trilayers, of which the lowest 2 are held. Water was split on it, at places that were sought with the learned potential PET-MAD and ranked in r²SCAN+rVV10. Its back has the same ending, which is held too. The cell has r²SCAN+rVV10's own lattice constants. Binding on this face changes with the number of layers. On the bare slab, split water is bound about 0.1 eV (6%) more weakly than with five or six. For this record DFT relaxed all but the 90 held atoms of the slab's 188 (InSn₄₈C₂H₂₉O₁₀₈), in a periodic cell of 11.71 by 11.71 Å at 70° (1.29 nm²) that is 30 Å high.", "dft": "Plane-wave PAW DFT in our DFT code, with a cutoff of 540 eV (around which the plane waves fade out), the Γ point alone, Gaussian smearing of 0.01 eV and a dipole correction. Each gas is one molecule in a box, at the same cutoff. Structures were converged on r²SCAN+rVV10's own forces, to 0.03 eV/Å unless a doubt says otherwise, by our optimiser, in which a learned potential only chooses the next point. Each energy is then a single point with a search for lower electronic states, magnetic ones included. The values in HSE06-D3(BJ), rev-vdW-DF2, RPBE and ωB97M-V are such single points on r²SCAN+rVV10's structures, and not those methods' own minima or saddles. RPBE has no dispersion term, so can put a state that dispersion binds, as it does a large adsorbed molecule, far too high.", "search": "Paths were searched with the potential PET-MAD (PET-MAD-S 1.6, learned from r²SCAN without spin), with D3(BJ) added. From 20 choices of reacting atoms it relaxed 224 poses with the bonds half made, tried to climb from 32 of them to saddles, and drove the bonds from 20 other starts, and found 48 paths, repeats included. The choices were of these sorts: at an OH bonded to one In and one Sn, with that group's own hydrogen; at an OH bonded to two Sn, with that group's own hydrogen; at an OH bonded to one Sn, with that group's own hydrogen; at an OH bonded to two Sn, with the proton of a neighbour, an OH bonded to one Sn; at an OH bonded to one In and one Sn, with the proton of a neighbour, an OH bonded to one Sn; at an OH bonded to one Sn, with the proton of a neighbour, an OH bonded to two Sn. A second learned potential made 187 further searches for saddles. 10 of the lowest paths were then tried in DFT. The record gives one that runs downhill from the gas if there is one, and otherwise the lowest, preferring those without side reactions. Each saddle has a negative curvature in DFT, and was followed down on both sides. A lower path, or another reaction altogether, may exist.", "zero_point_terms": "They are harmonic, from the vibrations of 16 atoms at and around the reacting bonds, with all the others held. Each is for r²SCAN+rVV10's own states, and needn't suit a method whose value is between others.", "warnings": "The optimiser's points go through the program's interface for dynamics, which can warn of a trajectory's energy whenever the search jumps to an unrelated structure. A real change of electronic state at a given structure shows against its single point, and is then listed as a doubt."}, "known_errors": ["This sort of step missed our check against measurements. Against 4 measured apparent activation energies, of silanes with silica's OH and of water with Al–CH₃, with zero-point terms added, r²SCAN+rVV10 was off by 0.27 eV on average (31% of their mean size), and too low in 2. On the same structures the error was 0.26 eV (30%) in HSE06-D3(BJ), 0.28 eV (33%) in rev-vdW-DF2, 0.48 eV (56%) in RPBE. Of 5 differences over 0.3 eV between those cases, r²SCAN+rVV10 had the right sign in 3, and was off by 0.45 eV (55%) on average. One reference was measured in supercritical CO₂, and one is our slope through two measured rates. No barrier of a metal precursor, or on a nitride, was checked. As a rough test of energies, one molecule's ligand exchanges in r²SCAN+rVV10 released this share of a whole cycle's measured heat, which includes the film's condensation: 72% for Al₂O₃.", "In 97 random steps of this kind, searched with one potential, a second search with twice the tries found a path more than 0.1 eV lower, or one with no barrier, in 16, where barriers averaged 0.9 eV. Three slower ones hadn't ended, and neither search can find a mechanism that wasn't among its routes.", "On our structures, mostly of non-metals, VASP's single points repeated 133 of r²SCAN+rVV10's barriers to 0.008 eV on average (1% of their mean size), and 159 reaction energies to 0.012 eV (1%). A finer k-mesh moved such values by under 0.01 eV on average (under 1%), and by 0.17 eV at most.", "Energies are electronic ones, extrapolated to no smearing, with no zero-point, thermal or entropy terms and no spin–orbit coupling. They hold for this slab and coverage, and the slab's size wasn't varied for this case."], "reacting_bonds": {"site_and_mechanism": "at an OH bonded to two Sn, with that group's own hydrogen", "bonds_to_form": ["H163–C185", "In180–O157"], "bonds_to_break": ["O157–H163", "In180–C185"]}, "outcome": "One saddle was found on the path.", "values": [{"quantity": "barrier", "definition": "The energy of the saddle less that of the surface before the step.", "eV": {"r²SCAN+rVV10": 1.13, "HSE06-D3(BJ)": 1.28, "rev-vdW-DF2": 1.13, "RPBE": 1.14, "ωB97M-V": 1.37}, "agreement": "The slab's 4 methods with dispersion span 0.24 eV, or 21% of r²SCAN+rVV10's value.", "zero_point_term_to_add_eV": {"r²SCAN+rVV10": -0.16}}, {"quantity": "reverse barrier", "definition": "The energy of the saddle less that of the path's end.", "eV": {"r²SCAN+rVV10": 1.68, "HSE06-D3(BJ)": 1.7, "rev-vdW-DF2": 1.63, "RPBE": 1.73, "ωB97M-V": 1.82}, "agreement": "The slab's 4 methods with dispersion span 0.19 eV, or 11% of r²SCAN+rVV10's value.", "zero_point_term_to_add_eV": {"r²SCAN+rVV10": -0.1}}, {"quantity": "reaction energy", "definition": "The energy of the products apart less that of the surface before the step. It's negative where the step releases energy. The surface after was relaxed from this path's end, and may not be in its lowest form.", "eV": {"r²SCAN+rVV10": -0.35, "HSE06-D3(BJ)": -0.2, "rev-vdW-DF2": -0.33, "RPBE": -0.69, "ωB97M-V": -0.25}, "agreement": "The slab's 4 methods with dispersion agree on the sign, and span 0.15 eV, or 43% of r²SCAN+rVV10's value. RPBE, without dispersion, has the same sign as r²SCAN+rVV10.", "zero_point_term_to_add_eV": {"r²SCAN+rVV10": -0.09}}, {"quantity": "reaction energy before anything leaves", "definition": "The energy of the path's end less that of the surface before the step.", "eV": {"r²SCAN+rVV10": -0.55, "HSE06-D3(BJ)": -0.42, "rev-vdW-DF2": -0.5, "RPBE": -0.6, "ωB97M-V": -0.45}, "agreement": "The slab's 4 methods with dispersion agree on the sign, and span 0.13 eV, or 24% of r²SCAN+rVV10's value. RPBE, without dispersion, has the same sign as r²SCAN+rVV10.", "zero_point_term_to_add_eV": {"r²SCAN+rVV10": -0.06}}, {"quantity": "desorption energy of what leaves", "definition": "The energy of the products apart less that of the path's end. It includes the surface's relaxation afterwards, and no barrier to it was searched for.", "eV": {"r²SCAN+rVV10": 0.19, "HSE06-D3(BJ)": 0.22, "rev-vdW-DF2": 0.17, "RPBE": -0.09, "ωB97M-V": 0.2}, "agreement": "The slab's 4 methods with dispersion agree on the sign, and span 0.05 eV, or 26% of r²SCAN+rVV10's value. RPBE, without dispersion, has the opposite sign to r²SCAN+rVV10.", "zero_point_term_to_add_eV": {"r²SCAN+rVV10": -0.03}}], "rate_constants": {"about": "log₁₀ of rates in s⁻¹ over one saddle at one site, by harmonic transition-state theory. Each takes its method's energies, and r²SCAN+rVV10's quantum vibrations of the atoms that the zero-point terms cover, with those under 50 cm⁻¹ raised to that. The spread is that of the methods with dispersion. It isn't the whole error, since tunnelling, other paths, anharmonic motion and the other atoms' entropy are left out. None is given where a barrier is too low for the theory, or from a molecule that the method binds by under 3kT. They haven't been checked against measurements, and aren't rates of growth or etching.", "tables": [{"of": "From the surface before the step over the saddle.", "rates": [{"celsius": 100, "log10_per_second": {"r²SCAN+rVV10": -0.1, "HSE06-D3(BJ)": -2.1, "rev-vdW-DF2": -0.1, "RPBE": -0.2, "ωB97M-V": -3.3}, "spread_in_decades": 3.2}, {"celsius": 200, "log10_per_second": {"r²SCAN+rVV10": 2.8, "HSE06-D3(BJ)": 1.2, "rev-vdW-DF2": 2.7, "RPBE": 2.7, "ωB97M-V": 0.2}, "spread_in_decades": 2.6}, {"celsius": 300, "log10_per_second": {"r²SCAN+rVV10": 4.6, "HSE06-D3(BJ)": 3.3, "rev-vdW-DF2": 4.6, "RPBE": 4.5, "ωB97M-V": 2.5}, "spread_in_decades": 2.1}, {"celsius": 400, "log10_per_second": {"r²SCAN+rVV10": 5.9, "HSE06-D3(BJ)": 4.8, "rev-vdW-DF2": 5.9, "RPBE": 5.9, "ωB97M-V": 4.1}, "spread_in_decades": 1.8}]}, {"of": "Backwards from the path's end over the saddle. The molecule can desorb instead, so this doesn't rank gases by how readily they react.", "rates": [{"celsius": 100, "log10_per_second": {"r²SCAN+rVV10": -10.3, "HSE06-D3(BJ)": -10.7, "rev-vdW-DF2": -9.7, "RPBE": null, "ωB97M-V": -12.3}, "spread_in_decades": 2.6}, {"celsius": 200, "log10_per_second": {"r²SCAN+rVV10": -6.0, "HSE06-D3(BJ)": -6.2, "rev-vdW-DF2": -5.5, "RPBE": null, "ωB97M-V": -7.5}, "spread_in_decades": 2.0}, {"celsius": 300, "log10_per_second": {"r²SCAN+rVV10": -3.1, "HSE06-D3(BJ)": -3.3, "rev-vdW-DF2": null, "RPBE": null, "ωB97M-V": -4.4}}, {"celsius": 400, "log10_per_second": {"r²SCAN+rVV10": null, "HSE06-D3(BJ)": -1.3, "rev-vdW-DF2": null, "RPBE": null, "ωB97M-V": -2.2}}]}]}, "notes": ["A separate search over sites and conformers found no product of this equation alone that lies more than 0.05 eV below this path's."], "states": {"about": "All of these are r²SCAN+rVV10's, unless a key names another method. An atom's number is its place in the cell, and a bonded neighbour is any atom within about 1.3 times the sum of the covalent radii, which at a saddle can be a mere contact. Energies count from the surface before the step, with any arriving gas far away. An imaginary wavenumber is from DFT's curvature along a direction that the optimiser's model gave, so its size is a lower limit. Stiff vibrations are the harmonic ones above 1300 cm⁻¹, of the atoms around the reacting bonds alone. A slab's gap and edges are those of the whole thin slab at its k-points, surface states and underside included, so they aren't the material's own. Where a molecule has no bound empty level, its LUMO is a state of its box. The dipole is the whole cell's, and is positive where its positive end is on top.", "in_order": [{"state": "the surface before the step", "is": "a minimum", "energy_eV": 0.0, "lengths_Å": {"H163–C185": 2.69, "In180–O157": 3.84, "O157–H163": 0.99, "In180–C185": 2.16}, "bonded_neighbours_Å": {"O157": "H163 0.99, Sn146 2.10, Sn145 2.12", "H163": "O157 0.99", "In180": "C181 2.15, C185 2.16, O160 2.17, O170 2.25", "C185": "H186 1.09, H187 1.09, H188 1.09, In180 2.16"}, "bader_charges_e": {"O157": -1.27, "H163": 0.63, "In180": 1.46, "C185": -0.39}, "gap_eV": {"r²SCAN+rVV10": 1.46, "HSE06-D3(BJ)": 2.18}, "band_edges_from_the_vacuum_eV": {"r²SCAN+rVV10": {"highest_filled": -6.4, "lowest_empty": -4.95}, "HSE06-D3(BJ)": {"highest_filled": -6.92, "lowest_empty": -4.75}}, "dipole_e_Å": 0.17}, {"state": "the path's start", "is": "a minimum", "energy_eV": 0.0, "lengths_Å": {"H163–C185": 2.68, "In180–O157": 3.83, "O157–H163": 0.99, "In180–C185": 2.16}}, {"state": "the saddle", "is": "a saddle", "energy_eV": 1.13, "lengths_Å": {"H163–C185": 1.43, "In180–O157": 3.06, "O157–H163": 1.19, "In180–C185": 2.39}, "angles_deg": {"O157–H163–C185": 169, "In180–C185–H163": 71, "H163–O157–In180": 44, "C185–In180–O157": 55}, "imaginary_wavenumber_per_cm": 957, "bonded_neighbours_Å": {"O157": "H163 1.19, Sn146 2.03, Sn145 2.05", "H163": "O157 1.19", "In180": "C181 2.16, C185 2.39, O170 2.20, O160 2.22, O168 2.43", "C185": "H187 1.09, H188 1.09, H186 1.10, In180 2.39"}, "bader_charges_e": {"O157": -1.28, "H163": 0.49, "In180": 1.66, "C185": -0.43}, "gap_eV": {"r²SCAN+rVV10": 1.47, "HSE06-D3(BJ)": 2.18}, "dipole_e_Å": 0.29, "other_bonds_since_the_reactants": "O168–In180 formed"}, {"state": "the path's end", "is": "a minimum", "energy_eV": -0.55, "lengths_Å": {"H163–C185": 1.09, "In180–O157": 2.3, "O157–H163": 2.67, "In180–C185": 4.57}, "bonded_neighbours_Å": {"O157": "Sn145 2.05, Sn146 2.06, In180 2.30", "H163": "C185 1.09", "In180": "C181 2.14, O170 2.23, O168 2.25, O160 2.28, O157 2.30, O134 2.55", "C185": "H186 1.09, H187 1.09, H188 1.09, H163 1.09"}, "bader_charges_e": {"O157": -1.29, "H163": 0.02, "In180": 1.73, "C185": -0.01}, "gap_eV": {"r²SCAN+rVV10": 2.26, "HSE06-D3(BJ)": 3.03}, "dipole_e_Å": 0.26, "other_bonds_since_the_reactants": "O134–In180 and O168–In180 formed"}, {"state": "the surface after the step", "is": "a minimum", "lengths_Å": {"In180–O157": 2.3}, "stiff_vibrations_per_cm": [1449, 1453, 3060, 3152, 3154, 3674], "bonded_neighbours_Å": {"O157": "Sn145 2.05, Sn146 2.06, In180 2.30", "In180": "C181 2.14, O170 2.23, O168 2.25, O160 2.28, O157 2.30, O134 2.54"}, "bader_charges_e": {"O157": -1.29, "In180": 1.73}, "gap_eV": {"r²SCAN+rVV10": 2.26, "HSE06-D3(BJ)": 3.03}, "band_edges_from_the_vacuum_eV": {"r²SCAN+rVV10": {"highest_filled": -7.07, "lowest_empty": -4.81}, "HSE06-D3(BJ)": {"highest_filled": -7.65, "lowest_empty": -4.62}}, "dipole_e_Å": 0.27, "other_bonds_since_the_reactants": "O134–In180 and O168–In180 formed"}, {"state": "the leaving gas", "is": "a molecule of CH₄", "lengths_Å": {"H163–C185": 1.09}, "bonded_neighbours_Å": {"H163": "C185 1.09", "C185": "H163 1.09, H188 1.09, H186 1.09, H187 1.09"}, "bader_charges_e": {"H163": -0.01, "C185": 0.02}, "homo_lumo_gap_eV": {"r²SCAN+rVV10": 9.74, "HSE06-D3(BJ)": 10.18}}]}, "structures": {"about": "Positions in Å of the reacting groups and the atoms that hold them, with the vacuum along +z. The slab is periodic in its plane, so two bonded atoms may be printed a cell apart. The minima and saddles are r²SCAN+rVV10's.", "the path's start": "O134 5.07 1.10 18.39; Sn145 3.87 2.78 18.47; Sn146 6.52 4.62 18.42; O157 5.31 3.60 19.80; O160 2.64 1.81 19.78; H163 5.82 2.88 20.25; O168 7.02 1.43 20.47; O170 4.27 -0.69 20.59; In180 3.24 0.98 21.69; C181 1.56 0.08 22.68; C185 4.64 2.34 22.60; H186 5.69 2.15 22.37; H187 4.40 3.36 22.30; H188 4.51 2.25 23.68", "the saddle": "O134 5.05 1.09 18.32; Sn145 3.88 2.82 18.40; Sn146 6.50 4.61 18.46; O157 5.23 3.62 19.70; O160 2.80 1.79 19.81; H163 5.13 3.36 20.86; O168 6.60 1.05 20.59; O170 4.40 -0.81 20.48; In180 4.29 1.21 21.34; C181 3.44 0.45 23.17; C185 4.96 3.31 22.27; H186 5.54 4.24 22.18; H187 3.98 3.59 22.66; H188 5.49 2.72 23.02", "the path's end": "O134 5.08 1.10 18.44; Sn145 3.85 2.86 18.34; Sn146 6.47 4.56 18.55; O157 5.20 3.48 19.76; O160 2.79 1.83 19.76; H163 5.27 5.26 21.75; O168 6.89 1.09 20.55; O170 4.45 -0.61 20.53; In180 4.72 1.56 20.92; C181 4.41 2.07 22.98; C185 5.91 5.67 22.54; H186 6.63 6.36 22.11; H187 5.29 6.18 23.27; H188 6.44 4.85 23.02"}, "run_times": ["search for the lowest product with the learned potential PET-MAD and D3(BJ), 2 runs (188 to 193 atoms): 858 to 950 s each on 16 vCPUs (AMD EPYC).", "first guesses at the step's saddles with the learned potential PET-MAD and D3(BJ), 2 runs (188 to 193 atoms): 927 to 1,063 s each on 16 vCPUs (AMD EPYC).", "relaxations with a learned potential, and not DFT, 2 runs (183 to 188 atoms): 16 to 50 s each on one shared H100.", "checks of the proposed structures with the learned potential PET-MAD and D3(BJ), 3 runs (188 to 193 atoms): 83 to 122 s each on 8 vCPUs (AMD EPYC, Intel Xeon).", "r²SCAN+rVV10 relaxation in our DFT code, with the learned potential PET-MAD choosing the steps, 11 runs (180 to 188 atoms): 72 to 170 s each on 16 vCPUs (AMD EPYC, Intel Xeon).", "r²SCAN+rVV10 single point in our DFT code, with a search for lower electronic states, 14 runs (180 to 188 atoms): 77 to 327 s each on 16 vCPUs (AMD EPYC, AMD EPYC 9R45, Intel Xeon).", "r²SCAN+rVV10 relaxation of a molecule in our DFT code, with the learned potential PET-MAD choosing the steps, 3 runs (5 to 13 atoms): 21 to 37 s each on 8 vCPUs (AMD EPYC, Intel Xeon).", "r²SCAN+rVV10 single point of a molecule in our DFT code, with a search for lower electronic states, 3 runs (5 to 13 atoms): 16 to 42 s each on 8 vCPUs (AMD EPYC, Intel Xeon).", "search for the step's paths with the learned potential PET-MAD and D3(BJ) (188 atoms): 7,280 s on 16 vCPUs (AMD EPYC).", "searches for saddles and their ends with a learned potential, and not DFT, 3 runs (188 atoms): 64 to 366 s each on one shared H100.", "turning groups about their bonds, with no energies: 3 s on 4 vCPUs (Intel Xeon).", "r²SCAN+rVV10 search for saddles and their ends in our DFT code, with the learned potential PET-MAD choosing the steps (188 atoms): 2,482 s on 16 vCPUs (AMD EPYC).", "rev-vdW-DF2 single point of a molecule in our DFT code, with a search for lower electronic states (5 atoms): 18 s on 8 vCPUs (AMD EPYC).", "RPBE single point of a molecule in our DFT code, with a search for lower electronic states (5 atoms): 10 s on 8 vCPUs (AMD EPYC).", "HSE06-D3(BJ) single point of a molecule in our DFT code, with a search for lower electronic states (5 atoms): 17 s on 8 vCPUs (AMD EPYC).", "ωB97M-V single point of a molecule in our DFT code, with a search for lower electronic states (5 atoms): 52 s on 8 vCPUs (AMD EPYC).", "rev-vdW-DF2 single point in our DFT code, with a search for lower electronic states (188 atoms): 97 s on 16 vCPUs (Intel Xeon).", "RPBE single point in our DFT code, with a search for lower electronic states (188 atoms): 153 s on 16 vCPUs (Intel Xeon).", "HSE06-D3(BJ) single point in our DFT code, with a search for lower electronic states (188 atoms): 30 s on one H100.", "ωB97M-V single point in our DFT code, with a search for lower electronic states (188 atoms): 38 s on one H100.", "rev-vdW-DF2 single points on 3 structures in our DFT code, with a search for lower electronic states (188 atoms): 267 s on 16 vCPUs (AMD EPYC).", "RPBE single points on 3 structures in our DFT code, with a search for lower electronic states (188 atoms): 317 s on 16 vCPUs (Intel Xeon).", "HSE06-D3(BJ) single points on 3 structures in our DFT code, with a search for lower electronic states (188 atoms): 61 s on one H100.", "ωB97M-V single points on 3 structures in our DFT code, with a search for lower electronic states (188 atoms): 110 s on one H100.", "r²SCAN+rVV10 force constants by finite differences in our DFT code, 4 runs (183 to 188 atoms): 853 to 1,926 s each on 16 vCPUs (AMD EPYC, Intel Xeon).", "r²SCAN+rVV10 force constants by finite differences in our DFT code (5 atoms): 98 s on 8 vCPUs (AMD EPYC)."]}